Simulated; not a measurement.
{"formula": "CuNi2IrO6", "space_group": "R3", "property": "lattice thermal conductivity", "of": {"temperature_K": 600}, "method": {"name": "the phonons' Boltzmann equation with three-phonon, four-phonon and isotope scattering but none by electrons or spins, and wave-like tunnelling between branches, on forces from r²SCAN+U", "program": "The DFT code, phono3py 4.13 and FourPhonon 1.3, with our own scripts for the force constants", "known_error": "In our test on six metals, against the lattice's part in published calculations that have the electrons' scattering, three came within 15% and three were about 2 to 4 times too high, and four carbides and nitrides that we checked for their high values were 4 to 9 times too high."}, "notes": ["The crystal is taken as perfectly ordered, and any mixing of its elements on one kind of site, as in a solid solution, would usually lower the conductivity, and greatly if their masses differ widely.", "The conductivity is a mean over directions, for the perfect lattice as it is at 0 K, whether or not that survives to this temperature.", "The force constants were fitted to the forces in 142 randomly displaced supercells, without the long-range forces of Born charges, which need a gap.", "The forces are those of the ferrimagnetic state that was calculated, at 0 K. Heat that the spins carry is left out, and so is their scattering of phonons. That scattering would lower the lattice's part, above all where the spins are disordered.", "The strongest bonds set the cubic forces' share, which says little of a loosely held atom.", "The carriers' medians are weighted by the heat that each mode carries, and that of the free path needn't be the product of the other two. These medians follow whichever modes still carry the heat, so more scattering can raise them.", "Branches are counted from the lowest at each wavevector.", "The phonons' mesh has 1,089 wavevectors, and a listed mode's share of the heat is that of all its equivalent wavevectors together. The modes nearest Γ also stand for the longer waves that the mesh misses, so their shares, and those of the lowest frequencies, depend on the mesh.", "Tunnelling between branches is in the conductivity, and is left out of the shares of the heat and of the medians.", "An element's sites are numbered in the order in which the structure lists them.", "The heat capacity and the diffusivity too are the vibrations' alone.", "The supercells' electrons are smeared by 0.2 eV, which weakens any anomaly that comes from the Fermi surface.", "Wavevectors q are in the reciprocal axes of the conventional cell.", "The values leave out spin–orbit coupling.", "The remaining notes are on the crystal's structure and ground state.", "r²SCAN binds monovalent Cu in oxides too weakly against divalent Cu and the metal, by about 0.1 eV for each Cu atom in our test against measurement. So it makes Cu₂O unstable against CuO and Cu, though the real one is stable.", "The magnetic orders were compared without spin–orbit coupling, which is strong on Ir, and can change which is lowest.", "r²SCAN+U can choose the wrong magnetic order, or give one to a crystal that really has none."], "caution": "Some of these results are doubtful; see the notes after them.", "values": {"conductivity_W_per_m_K": 4.2, "conductivity_by_axis_W_per_m_K": {"a": 4.2, "b": 4.2, "c": 4.2}, "isotopically_pure_conductivity_W_per_m_K": 4.2, "conductivity_in_100_nm_grains_W_per_m_K": 3.2, "frequency_below_which_heat_is_carried_in_100_nm_grains_cm-1": {"50%": 82, "90%": 190}, "percent_of_heat_by_the_lowest_three_branches_in_100_nm_grains": 86, "lattice_thermal_diffusivity_mm2_per_s": 1.1, "isochoric_heat_capacity_MJ_per_m3_K": 3.86, "heat_carriers": {"median_free_path_nm": 19, "median_speed_km_per_s": 3.1, "median_lifetime_ps": 5.7, "percent_of_heat_capacity_that_carries_half_the_heat": 0.71}, "frequency_below_which_heat_is_carried_cm-1": {"50%": 72, "90%": 152}, "percent_of_heat_by_frequency_cm-1": {"0 to 25": 6, "25 to 50": 28, "50 to 75": 20, "75 to 100": 20, "100 to 125": 12, "125 to 150": 4, "150 to 175": 2, "175 to 200": 2, "200 to 225": 2, "over 225": 5}, "percent_of_heat_by_branch": {"1": 21, "2": 39, "3": 29, "4": 1, "5": 1, "6": 1, "7 to 30": 7}, "modes_that_carry_the_most_heat": [{"branch": 3, "at": "q = (1/11, 0, 0)", "equivalent_wavevectors": 6, "frequency_cm-1": 42, "speed_km_per_s": 6.0, "lifetime_ps": 21, "percent_of_heat": 7.4}, {"branch": 2, "at": "q = (1/11, 0, 0)", "equivalent_wavevectors": 6, "frequency_cm-1": 23, "speed_km_per_s": 3.5, "lifetime_ps": 36, "percent_of_heat": 4.1}, {"branch": 3, "at": "q = (0, 0, 1/3)", "equivalent_wavevectors": 2, "frequency_cm-1": 47, "speed_km_per_s": 5.6, "lifetime_ps": 26, "percent_of_heat": 3.6}, {"branch": 2, "at": "q = (1/11, 0, 1/3)", "equivalent_wavevectors": 6, "frequency_cm-1": 34, "speed_km_per_s": 3.3, "lifetime_ps": 33, "percent_of_heat": 3.5}, {"branch": 3, "at": "q = (1/11, 0, 1/3)", "equivalent_wavevectors": 6, "frequency_cm-1": 63, "speed_km_per_s": 5.7, "lifetime_ps": 6.7, "percent_of_heat": 2.1}, {"branch": 2, "at": "q = (0, 1/11, 1/3)", "equivalent_wavevectors": 6, "frequency_cm-1": 35, "speed_km_per_s": 3.4, "lifetime_ps": 18, "percent_of_heat": 2.0}, {"branch": 1, "at": "q = (0, 1/11, 1/3)", "equivalent_wavevectors": 6, "frequency_cm-1": 32, "speed_km_per_s": 3.1, "lifetime_ps": 21, "percent_of_heat": 1.9}, {"branch": 2, "at": "q = (1/11, 1/11, 0)", "equivalent_wavevectors": 6, "frequency_cm-1": 39, "speed_km_per_s": 3.3, "lifetime_ps": 20, "percent_of_heat": 1.8}], "heat_capacity_weighted_anharmonic_linewidth_percent_of_frequency": 3.6, "cubic_forces_at_classical_thermal_displacements_percent_of_harmonic": 23, "four_phonon_percent_of_heat_carrying_phonons_scattering": 11, "tunnelling_percent_of_conductivity": 9}, "structure": {"cell": {"a": 5.045, "c": 13.632}, "sites": [["Cu", "3a", 0, 0, 0], ["Ni", "3a", 0, 0, 0.2015], ["Ni", "3a", 0, 0, 0.7081], ["Ir", "3a", 0, 0, 0.5083], ["O", "9b", 0.0018, 0.6996, 0.602], ["O", "9b", 0.0142, 0.3614, 0.7715]], "relaxed_in": "r²SCAN+U (U = 2.4 eV on Ni)", "starting_structure": "a calculated one from the Alexandria database"}, "ground_state": {"method": "r²SCAN+U", "program": "dft", "energy_above_hull_meV_per_atom": 64, "magnetic_order": "ferrimagnetic"}, "notes_on_the_results": {"notes": ["Those differ slightly, which adds to the error of any difference between the runs, and can by itself fail a check.", "In r²SCAN+U the crystal has no gap, or one of under 0.1 eV. Heat that electrons carry, which is most of a good metal's, is left out, and so is their scattering of phonons. In our test, InAs, InSb and black phosphorus, whose calculated gaps are under 0.1 eV, came within 13% of their measured conductivities. Cu, TiC and θ-TaN came within 15% of the lattice's part in published calculations that have that scattering, but W was 4 times as high. Al was about 2 to 3.5 times as high as published even without it. TiN, HfN, TaC and NbC, which were checked for their high values, were 4 to 9 times as high as published lattice parts.", "The conductivity would be 11% higher without four-phonon scattering, and unchanged in the relaxation-time approximation.", "Our own correction for the longest sound waves, which phono3py's mesh samples poorly, gives 12% of the conductivity.", "The grains' walls are taken to scatter every phonon. The conductivity in grains includes 0.37 W/(m K) of tunnelling, which was calculated again with the walls' scattering added to the modes' widths.", "Tunnelling isn't calculated again for the mean values without four-phonon scattering and with one isotope of each element, but is held at 0.36 W/(m K).", "By the fitted force constants, the lowest optical mode at Γ is 163 cm⁻¹, moving the atoms mostly along c, with 40% of its kinetic energy on Cu, 38% on Ni (27% on Ni1 and 11% on Ni2) and 19% on Ir; and the lowest mode of the waves that double the cell, at q = (0, 0, 3/2), is 92 cm⁻¹, moving the atoms mostly perpendicular to c, with 58% of its kinetic energy on Ir, 20% on Ni (17% on Ni1) and 19% on O (11% on O2). A mode can be low because its atoms are heavy, so these shares needn't show which atom is held most loosely.", "A separate calculation of its harmonic spectrum, by frozen waves, found no imaginary mode at its own wavevectors.", "The remaining notes are on the crystal's structure and ground state.", "The crystal comes out as a metal with its U, which suits insulators: a U favours moments, and an order of charges or orbitals that would open a gap can be missed.", "Spin–orbit coupling takes the ground state's density of states at the Fermi level from 0.17 to 0.22 per eV per atom."]}, "run_times": {"this_property": ["Drawing of randomly displaced supercells: 2 s on 4 vCPUs (AMD EPYC).", "r²SCAN+U single point, 144 runs (spin-polarised): from 41 s (30 atoms, 50 k-points) to 4.0 min (50 atoms, 98 k-points) on 16 vCPUs (Intel Xeon), summing to 4.1 h.", "r²SCAN+U single point, 2 runs (50 atoms, 40 k-points, spin-polarised): 11 to 12 min each on 16 vCPUs (Intel Xeon).", "phono3py and FourPhonon, phonon Boltzmann transport with three-phonon scattering and randomly sampled four-phonon processes, after a fit of force constants to given forces (10 atoms, 1,089 three-phonon q-points): 4.8 min on 16 vCPUs (Intel Xeon).", "Together these used 74 vCPU-hours."]}}